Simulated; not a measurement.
{"formula": "LiAuBr4", "space_group": "P2_1/c", "property": "relaxed structure and formation energy", "method": {"name": "r²SCAN+rVV10", "program": "dft", "known_error": "On layered crystals in our tests, it missed measured formation enthalpies by 0.08 eV per atom and volumes by 1.9% on average. Its competing phases and elements may have used any of our builds. Put on one zero, their energies agreed within 0.13 meV per atom in nine of ten, but about one magnetic run in fifty ended in another state."}, "notes": ["A learned potential took the relaxation's first steps, and DFT finished it. No distortion of lower symmetry was looked for, except any that an order of spins or orbitals brings, so the crystal may be unstable against one.", "The values with spin–orbit coupling rest on a further run, with no atom moved. All the others leave it out.", "The hull is built from a list of measured and predicted phases of these elements, in the same method. Most of those were relaxed by a learned potential and then loosely by DFT, which in a few left the potential's cell as it was.", "In our tests the cohesive energies of 22 transition metals missed by 0.4 eV per atom on average, and a compound carries its elements' errors in proportion.", "A label such as Br1 counts that element's sites, in the structure's order.", "The formation energy is relative to bcc Li, fcc Au and solid Br₂.", "In our tests on compounds of Rh, Ir, Pd, Pt or Au with oxygen or a halogen, the gap in r²SCAN+rVV10 was typically 30 to 50% narrower than HSE06's, which may itself be too wide."], "caution": "Some of these results are doubtful; see the notes after them.", "structure": {"cell": {"a": 6.584, "b": 4, "c": 13.41, "beta": 116.29}, "sites": [["Li", "2a", 0, 0, 0], ["Au", "2d", 0.5, 0, 0.5], ["Br", "4e", 0.1927, 0.162, 0.8601], ["Br", "4e", 0.2984, 0.5016, 0.1164]], "relaxed_in": "r²SCAN+rVV10", "before_relaxation": {"source": "a calculated one from the Open Quantum Materials Database", "space_group": "P2_1/c", "cell": {"a": 6.682, "b": 4.138, "c": 14.289, "beta": 116.24}, "sites": [["Li", "2a", 0, 0, 0], ["Au", "2d", 0.5, 0, 0.5], ["Br", "4e", 0.1919, 0.1743, 0.868], ["Br", "4e", 0.2953, 0.513, 0.1085]]}}, "values": {"formation_energy_eV_per_atom": -0.721, "energy_above_hull_meV_per_atom": 0, "cohesive_energy_eV_per_atom": 2.61, "band_gap_eV": 1.12, "gap_is_direct": false, "least_direct_gap_eV": 1.24, "density_g_per_cm3": 5.49, "volume_Å3_per_atom": 26.39, "magnetic_order": "none", "formation_energy_with_spin_orbit_eV_per_atom": -0.722, "band_gap_with_spin_orbit_eV": 1.09, "least_direct_gap_with_spin_orbit_eV": 1.18, "dimensions_of_bonding": 2, "is_polar": false, "nearest_neighbours_Å": {"Au–Br": 2.46, "Li–Br": 2.75}, "neighbours": {"Li": "6 Br (2 at 2.75, 2 at 2.76 and 2 at 2.77 Å) [LiBr₆ octahedron, angles 78 to 102°]", "Au": "6 Br (2 at 2.46, 2 at 2.47 and 2 at 3.36 Å) [AuBr₄ square]", "Br1": "2 Au at 2.47 and 3.36 Å and 1 Li at 2.77 Å", "Br2": "1 Au at 2.46 Å and 2 Li at 2.75 and 2.76 Å"}, "shortest_distances_of_other_pairs_Å": {"Li–Au": 3.85}, "lowest_mixture_of_other_formulas": [{"formula": "AuBr3", "space_group": "P2_1/c", "share_of_atoms": 0.667, "formation_energy_eV_per_atom": -0.172, "structure_is_from": "the Materials Project"}, {"formula": "LiBr", "space_group": "Fm-3m", "share_of_atoms": 0.333, "formation_energy_eV_per_atom": -1.736, "structure_is_from": "the Materials Project"}], "energy_above_that_mixture_meV_per_atom": -28}, "notes_on_the_results": {"notes": ["Through its 6 Br, Li shares edges with 2 Li and 4 Au. Through its 6 Br, Au shares edges with 4 Li and 2 Au.", "The strongest bonds, judged by their lengths, form layers, and the shortest contact between those is Br–Br at 3.54 Å.", "Learned potentials relaxed some other structures of this formula and put them higher, and DFT didn't calculate them, so one may still be lower.", "The relaxed crystal is itself among the listed phases, one from OQMD.", "No moments survive from a start with parallel spins.", "The band gap is indirect, from Γ to the zone-boundary point k = (0.5, 0, 0). The least direct gap lies at the zone-boundary point k = (0.5, 0, 0). Here k is in the reciprocal axes of the conventional cell."]}, "run_times": {"relaxation_and_ground_state": ["The learned potential PET-MAD, first guess at the structure, which DFT may not use (12 atoms): 12 s on 4 vCPUs (Intel Xeon).", "r²SCAN+rVV10 single point, 2 runs (12 atoms): 7 s (24 k-points) and 15 s (30 k-points, spin-polarised) on 4 vCPUs (AMD EPYC).", "r²SCAN+rVV10 relaxation, 2 runs (12 atoms): 8 s (120 k-points, 2 steps) and 10 s (30 k-points, 8 steps) on 16 vCPUs (AMD EPYC).", "r²SCAN+rVV10 single point with band energies (12 atoms, 30 k-points, bands at 71 k-points): 7 s on 16 vCPUs (AMD EPYC).", "r²SCAN+rVV10 single point with band energies, 2 runs (12 atoms, 30 k-points): 9 s (bands at 10 k-points) and 10 s (bands at 11 k-points) on 4 vCPUs (AMD EPYC).", "r²SCAN+rVV10+SOC single point with band energies (12 atoms, 24 k-points, bands at 13 k-points): 8 s on 16 vCPUs (AMD EPYC).", "Together these used 12 vCPU-minutes."]}}